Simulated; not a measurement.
{"formula": "KAgMnBr4", "space_group": "P2_1/m", "property": "electric field gradients and quadrupole couplings", "method": {"name": "r²SCAN+U+rVV10 (U = 1.7 eV on Mn)", "program": "dft", "known_error": "In our tests on 74 crystals, none a known magnet or with a U, 83 quadrupole couplings lay typically 10% from the measured ones, but small ones can be far off, and in four salts with nearly degenerate d orbitals Fe's Mössbauer splittings were mostly 1.6 to 3 times too large."}, "notes": ["The gradients are for atoms at rest. Vzz is the tensor's principal value of largest size. A coupling is the size of eQVzz/h, for the isotope's tabulated quadrupole moment Q (Stone, IAEA, INDC(NDS)-0833, 2021). A site's number counts its element's sites in the structure's order.", "The gradients are those of the magnetic state, whose order, uneven filling of the orbitals or slight distortion can give a site a gradient or an asymmetry that the structure's symmetry forbids. Where it makes a site's atoms differ, the largest is given. An NQR line leaves out the hyperfine field of that order, which would split it.", "The remaining notes are on the crystal's structure and ground state.", "In our tests on five chlorides and bromides, the gap in r²SCAN with a U was up to 1.5 eV too narrow.", "r²SCAN+U+rVV10 can choose the wrong magnetic order, or give one to a crystal that really has none."], "caution": "Some of these results are doubtful; see the notes after them.", "structure": {"cell": {"a": 6.545, "b": 7.396, "c": 8.855, "beta": 104.01}, "sites": [["K", "2e", 0.2162, 0.25, 0.0522], ["Ag", "2e", 0.1729, 0.25, 0.5274], ["Mn", "2e", 0.7652, 0.25, 0.6717], ["Br", "2e", 0.513, 0.25, 0.4118], ["Br", "2e", 0.6303, 0.25, 0.9099], ["Br", "4f", 0.0407, -0.0012, 0.7211]], "relaxed_in": "r²SCAN+U+rVV10 (U = 1.7 eV on Mn)", "starting_structure": "a calculated one from the Alexandria database"}, "values": {"sites": {"K": {"Vzz_1e21_V_per_m2": -0.87, "asymmetry": 0.52, "isotope": "39K", "quadrupole_coupling_size_MHz": 1.27, "highest_NQR_line_MHz": 0.665}, "Ag": {"Vzz_1e21_V_per_m2": -5.2, "asymmetry": 0.96}, "Mn": {"Vzz_1e21_V_per_m2": 2.58, "asymmetry": 0.76, "isotope": "55Mn", "quadrupole_coupling_size_MHz": 20.6, "highest_NQR_line_MHz": 5.67}, "Br1": {"Vzz_1e21_V_per_m2": -17.0, "asymmetry": 0.34, "Vzz_axis": "along b", "isotope": "79Br", "quadrupole_coupling_size_MHz": 127, "highest_NQR_line_MHz": 64.7}, "Br2": {"Vzz_1e21_V_per_m2": 14.3, "asymmetry": 0.07, "Vzz_axis": "towards a neighbouring Mn", "isotope": "79Br", "quadrupole_coupling_size_MHz": 107, "highest_NQR_line_MHz": 53.6}, "Br3": {"Vzz_1e21_V_per_m2": 6.63, "asymmetry": 0.74, "Vzz_axis": "at 26° to its shortest bond (to Mn)", "isotope": "79Br", "quadrupole_coupling_size_MHz": 49.5, "highest_NQR_line_MHz": 26.9}}}, "ground_state": {"method": "r²SCAN+U+rVV10", "program": "dft", "energy_above_hull_meV_per_atom": 70, "magnetic_order": "antiferromagnetic"}, "notes_on_the_results": {"notes": ["By Löwdin's projections, Br1's p orbital along the axis of Vzz holds 1.96 electrons, and the two across it 1.83 each on average; Br2's p orbital along the axis of Vzz holds 1.81 electrons, and the two across it 1.93 each on average; Br3's p orbital along the axis of Vzz holds 1.82 electrons, and the two across it 1.89 each on average. These counts move charge from anions to cations, so they compare only between sites with like neighbours, and to about 0.03 electron. In our tests an imbalance of under 0.2 electron followed the gradient poorly.", "Where the asymmetry is near 1, Vzz's sign and axis say little."]}, "run_times": {"this_property": ["r²SCAN+U+rVV10 single point with electric field gradients (14 atoms, 90 k-points, spin-polarised): 84 s on 16 vCPUs (Intel Xeon).", "r²SCAN+U+rVV10 single point (14 atoms, 90 k-points, spin-polarised): 36 s on 16 vCPUs (AMD EPYC).", "Together these used 32 vCPU-minutes."]}}